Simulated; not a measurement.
{"formula": "Ta2NiS5", "space_group": "Cmcm", "property": "the paramagnet's gap, local moments and mass enhancement, from its d electrons' repulsion", "method": {"name": "DFT+DMFT, starting from the crystal as relaxed in r²SCAN+rVV10", "program": "w2dynamics 1.1.5; Quantum ESPRESSO 7.5; TRIQS 4.0.2", "settings": {"double_counting": "fixed", "bands": "pbesol", "kelvin": 600, "anion_u": true}, "run_in": "PBEsol+DMFT at 600 K with a fixed double counting", "by_quantity": ["band gap, Sommerfeld coefficient: PBEsol+DMFT at 600 K with a fixed double counting, paramagnetic"], "in_general": "Dynamical mean-field theory solves open d shells' density–density repulsion by quantum Monte Carlo, without magnetic order, spin–orbit coupling or correlations between atoms. It starts from DFT, with a fixed U lowering anions' p levels. U is from linear response (±0.5 eV), and J 70% of the atom's. Gaps are mostly within 1 eV of measurement (Fe₂O₃'s is nearly doubled), γ within about threefold. Some Mott insulators stay metallic. This calculation starts from PBEsol's bands. In our tests its gaps on r²SCAN's and PBEsol's bands differed by up to about 0.8 eV, either way. On r²SCAN's its γ was lower in 9 of 10 metals, typically by 15%, and so further below measurement in 8. On r²SCAN's bands over a third of the high-spin oxides of Mn, Fe and Co didn't settle, and so got no values. On PBEsol's, the fluoride MnF₂'s gap is 2 to 4 eV too narrow. Quantum ESPRESSO gives the bands and U. TRIQS gives the orbitals and lattice sums, and w2dynamics the Monte Carlo, which TRIQS repeats. Our own scripts run the loop, fit the self-energy, and derive gaps, masses and γ.", "caveats": ["Peaks that lie over 1 eV away are rough, and may merge.", "A broad band may give none, though it holds many states. A lasting moment is the square root of the spin's correlation over an imaginary time of ħ/2kT.", "Hund's coupling, the double counting and the use of a U on anions were chosen here to suit measured gaps, masses and heat capacities, perhaps including this crystal's."]}, "structure": {"cell": {"a": 3.415, "b": 12.221, "c": 15.107}, "sites": [["Ni", "4c", 0, 0.2003, 0.25], ["Ta", "8f", 0, 0.2777, 0.6092], ["S", "4c", 0, 0.8196, 0.25], ["S", "8f", 0, 0.0862, 0.1368], ["S", "8f", 0, 0.3512, 0.0493]], "relaxed_in": "r²SCAN+rVV10", "starting_structure": "a calculated one from the Materials Project"}, "values": {"paramagnet's_state_by_DMFT_(insulator_semimetal_bad_metal_damped_metal_or_Fermi_liquid)": "Fermi liquid", "paramagnet's_gap_by_DMFT_in_eV": 0, "magnetic_ions'_share_of_the_states_at_the_poorer_edge_of_the_gap_by_DMFT_taken_as_0_if_there_is_no_gap_or_a_wide_band_sets_it_in_%": 0, "mass_enhancement_by_DMFT": 1.1, "electronic_heat_capacity_coefficient_γ_by_DMFT_per_formula_unit_in_mJ/(mol_K²)": 2.4, "paramagnet's_largest_lasting_local_moment_along_one_axis_by_DMFT_in_μB": 0.0, "largest_instantaneous_local_moment_along_one_axis_by_DMFT_in_μB": 1.04}, "notes_on_the_results": {"notes": ["DFT+DMFT of the paramagnet at 600 K, by w2dynamics and TRIQS on Quantum ESPRESSO's PBEsol bands without spin. The p levels are lowered by a fixed U, from linear response in other compounds: 3 eV on S. The d shells have U from linear response and J at 70% of the free atom's: 8.8 and 0.93 eV for Ni. The 5d shells of Ta were left as bands. The double counting is fixed at the bands' own d counts, which holds the shells near those, in place of the density's feedback.", "The paramagnet has no gap. Within a few kT of the Fermi level it has 0.16 states per eV per atom, against 0.15 in the bands. Its quasiparticles are 1.09 times as heavy as band electrons. Without that mass, but shifted by the self-energy and interpolated onto a finer mesh, their bands would have 0.12 states per eV per atom over about 0.1 eV at the Fermi level, or 0.9 per formula unit. With the mass, that gives a γ of 2.4 mJ/(mol K²) per formula unit, or 0.3 per atom, to which phonons would add. Those shifted bands' states are 19% Ni d, and the mass is the mean over them of each orbital's own, which is 1 − Im Σ/ω at the first Matsubara frequency, with 1 for the rest. With neither the mass nor the shift, the same sum gives 0.9 states per eV per formula unit, and a γ of 2.1. The quasiparticles are long-lived, with no lasting moment of over 1.0 μB, so it is a Fermi liquid. Their scattering rate, as a half-width, is under 0.05 kT.", "Ni's d shell holds 8.90 electrons with its share of the bonds (8.82 in the bands), and that number fluctuates by ±0.65. Electrons in each orbital, with its mass enhancement (x lies along a, and z at right angles to a and b): e (dxz) 1.70 (1.40); t₂ (dyz) 1.68 (1.44); e 1.85 (1.41); t₂ 1.87 (1.46); t₂ (dxy) 1.80 (1.49).", "Ni's moment is 1.04 μB at any instant, as a root mean square along one axis, and 0.05 μB of that lasts rather than being screened. Independent electrons with these occupations would have 0.98 μB at any instant. Its d states peak at about −1.3 eV from the Fermi level. Peaks that lie over 1 eV away are rough, and may merge. A broad band may give none, though it holds many states. A lasting moment is the square root of the spin's correlation over an imaginary time of ħ/2kT. In a Fermi liquid it shrinks on cooling, and under about 0.15 μB it can't be told from zero."]}, "run_times": {"this_calculation": ["Quantum ESPRESSO, DFPT@PBEsol linear-response Hubbard U with its ground state (16 atoms, 1 perturbed atom, coarse k- and q-meshes): 12 min on 16 vCPUs (AMD EPYC)."]}}